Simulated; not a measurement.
{"formula": "Ag3(PF6)Cl2", "space_group": "C2/m", "property": "relaxed structure and formation energy", "method": {"name": "r²SCAN", "program": "dft", "known_error": "On oxides and halides in our tests, it missed measured formation enthalpies by 0.07 eV per atom and volumes by 1% on average. Its competing phases and elements may have used any of our builds. Put on one zero, their energies agreed within 0.13 meV per atom in nine of ten, but about one magnetic run in fifty ended in another state."}, "notes": ["The hull is built from a list of measured and predicted phases of these elements, in the same method. Most of those were relaxed by a learned potential and then loosely by DFT, which in a few left the potential's cell as it was.", "In our tests the cohesive energies of 22 transition metals missed by 0.4 eV per atom on average, and a compound carries its elements' errors in proportion.", "A label such as Ag1 counts that element's sites, in the structure's order.", "The formation energy is relative to fcc Ag, black P (measured enthalpies usually start from red P or else from white P, which lies higher), Cl₂ molecules and F₂ molecules.", "Our list of phases has no other structure of this formula, so none was compared.", "r²SCAN puts Cu's and Ag's filled d levels too high, so such a compound's gap is typically 1 to 2 eV too narrow, and can close."], "values": {"formation_energy_eV_per_atom": -1.849, "energy_above_hull_meV_per_atom": 0, "cohesive_energy_eV_per_atom": 3.5, "band_gap_eV": 2.55, "gap_is_direct": false, "least_direct_gap_eV": 2.61, "density_g_per_cm3": 4.52, "volume_Å3_per_atom": 16.51, "magnetic_order": "none", "dimensions_of_bonding": 3, "is_polar": false, "nearest_neighbours_Å": {"P–F": 1.61, "Ag–Cl": 2.47}, "neighbours": {"Ag1": "2 Cl at 2.51 Å and 4 F at 2.69 Å", "Ag2": "2 Cl at 2.47 Å (180° apart) and 4 F (2 at 2.78 and 2 at 2.87 Å)", "P": "6 F (2 at 1.61 and 4 at 1.62 Å)", "Cl": "3 Ag (2 at 2.47 and 1 at 2.51 Å)", "F1": "1 P at 1.61 Å and 2 Ag at 2.87 Å", "F2": "1 P at 1.62 Å and 2 Ag at 2.69 and 2.78 Å"}, "shortest_distances_of_other_pairs_Å": {"Ag–Ag": 3.25}, "lowest_mixture_of_other_formulas": [{"formula": "AgPF6", "space_group": "R-3", "share_of_atoms": 0.667, "formation_energy_eV_per_atom": -2.451, "structure_is_from": "Alexandria"}, {"formula": "AgCl", "space_group": "Fm-3m", "share_of_atoms": 0.333, "formation_energy_eV_per_atom": -0.642, "structure_is_from": "the Materials Project"}], "energy_above_that_mixture_meV_per_atom": -1}, "structure": {"cell": {"a": 13.391, "b": 6.497, "c": 4.567, "beta": 94.15}, "sites": [["Ag", "2a", 0, 0, 0], ["Ag", "4f", 0.25, 0.25, 0.5], ["P", "2d", 0, 0.5, 0.5], ["Cl", "4i", 0.1854, 0, 0.1247], ["F", "4i", 0.4144, 0, 0.7302], ["F", "8j", 0.0608, 0.323, 0.6894]], "relaxed_in": "r²SCAN", "before_relaxation": {"source": "a calculated one from the Alexandria database", "space_group": "C2/m", "cell": {"a": 13.826, "b": 6.696, "c": 4.878, "beta": 99.13}, "sites": [["Ag", "2a", 0, 0, 0], ["Ag", "4f", 0.25, 0.25, 0.5], ["P", "2d", 0, 0.5, 0.5], ["Cl", "4i", 0.1815, 0, 0.1545], ["F", "4i", 0.4186, 0, 0.71], ["F", "8j", 0.0626, 0.326, 0.6888]]}}, "notes_on_the_results": {"notes": ["DFT reaches this structure both by itself and after a learned potential has taken the relaxation's first steps. No distortion of lower symmetry was looked for, except any that an order of spins or orbitals brings, so the crystal may be unstable against one.", "Through its 2 Cl and 4 F, Ag1 shares corners with 8 Ag (Ag–Cl/F–Ag 110 to 117°) and 4 P. Through its 2 Cl and 4 F, Ag2 shares edges with 2 Ag and 2 P, and corners with 4 Ag (Ag–Cl/F–Ag 110 to 117°). Through its 6 F, P shares edges with 4 Ag, and corners with 4 Ag.", "No moments survive from a start with parallel spins.", "The band gap is indirect, from the zone-boundary point k = (1, 0, −0.5) to Γ. The least direct gap lies at Γ. Here k is in the reciprocal axes of the conventional cell."]}, "run_times": {"relaxation_and_ground_state": ["The learned potential PET-MAD, first guess at the structure, which DFT may not use (12 atoms): 11 s on 4 vCPUs (Intel Xeon).", "r²SCAN single point, 2 runs (12 atoms, 48 k-points, spin-polarised): 9 s each on 4 vCPUs (AMD EPYC).", "r²SCAN relaxation, 3 runs (12 atoms): from 13 s (30 k-points, 8 steps) to 18 s (48 k-points, 10 steps) on 4 vCPUs, summing to 44 s.", "r²SCAN relaxation (12 atoms, 192 k-points, 2 steps): 5 s on 16 vCPUs (AMD EPYC).", "r²SCAN single point with band energies (12 atoms, 48 k-points, bands at 108 k-points): 6 s on 16 vCPUs (AMD EPYC).", "r²SCAN single point with band energies (12 atoms, 48 k-points, bands at 10 k-points): 7 s on 4 vCPUs (AMD EPYC).", "Together these used 8.3 vCPU-minutes."]}}